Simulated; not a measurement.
{"formula": "CsSc(SeO3)2", "space_group": "Pnma", "property": "relaxed structure and ground state", "method": {"name": "r²SCAN", "program": "dft", "in_general": "The crystal is relaxed with density functional theory in a plane-wave PAW code, using r²SCAN, a meta-GGA functional, with spin. DFT starts from a learned potential's guess (PET-MAD or PET-OMat) where that lies near the starting structure, and from the starting structure too where the guess goes far. A few collinear magnetic orders are tried wherever a moment survives, and the relaxation keeps the starting symmetry unless such an order lowers it. All this is at 0 K, for perfectly ordered crystals, without zero-point energy, spin–orbit coupling, a Hubbard U or long-range dispersion forces."}, "values": {"volume_Å3_per_atom": 17.41, "density_g_per_cm3": 4.12, "formation_energy_eV_per_atom": -1.891, "cohesive_energy_eV_per_atom": 4.57, "band_gap_eV": 4.76, "least_direct_gap_eV": 4.79, "magnetic_order": "none"}, "structure": {"cell": {"a": 17.629, "b": 5.629, "c": 7.015}, "sites": [["Cs", "4c", 0.1064, 0.25, 0.1299], ["Sc", "4c", 0.3705, 0.25, 0.1465], ["Se", "4c", 0.0314, 0.25, 0.6091], ["Se", "4c", 0.2505, 0.25, 0.5844], ["O", "4c", 0.315, 0.25, 0.405], ["O", "4c", 0.4348, 0.25, 0.8848], ["O", "8d", 0.0524, 0.0139, 0.7518], ["O", "8d", 0.1953, 0.0164, 0.5209]], "relaxed_in": "r²SCAN", "starting_structure": "a measured one from the Crystallography Open Database", "before_relaxation": {"space_group": "Pnma", "cell": {"a": 17.48, "b": 5.604, "c": 6.992}, "sites": [["Cs", "4c", 0.1062, 0.25, 0.1306], ["Sc", "4c", 0.3698, 0.25, 0.1471], ["Se", "4c", 0.0311, 0.25, 0.6101], ["Se", "4c", 0.2518, 0.25, 0.5848], ["O", "4c", 0.3151, 0.25, 0.407], ["O", "4c", 0.4344, 0.25, 0.8851], ["O", "8d", 0.0524, 0.0128, 0.7529], ["O", "8d", 0.1965, 0.0184, 0.5241]]}}, "measured": ["Measured at 298 K: a = 17.480 Å, b = 5.604 Å and c = 6.992 Å (Song and Ok, Inorganic Chemistry, 2015; COD 4342921). The relaxed volume is 1.6% larger. In the measured cell, the relaxed fractional coordinates put every atom within 0.04 Å of its measured place."], "notes_on_the_results": {"notes": ["Relaxed CsSc(SeO₃)₂: space group Pnma, 40 atoms in the primitive cell, 17.41 Å³ per atom, 4.12 g/cm³", "Neighbours: Cs has 12 O at 3.12 to 3.88 Å and 4 Se (1 at 3.61, 2 at 3.79 and 1 at 3.89 Å) [3 more Se at 4.08 to 4.14 Å]. Sc has 6 O at 2.06 to 2.16 Å [ScO₆ octahedron, angles 86 to 96°]. Se1 has 3 O (1 at 1.70 and 2 at 1.71 Å) and 1 Cs at 3.61 Å. Se2 has 3 O at 1.70 Å and 2 Cs at 3.79 Å. O1 and O2 have 1 Se at 1.70 Å, 1 Sc at 2.06 to 2.16 Å (Se–O–Sc 120 to 166°) and 2 Cs at 3.41 to 3.51 Å. O3 has 1 Se at 1.71 Å, 1 Sc at 2.14 Å (Se–O–Sc 118°) and 2 Cs at 3.12 and 3.28 Å. O4 has 1 Se at 1.70 Å, 1 Sc at 2.09 Å (Se–O–Sc 140°) and 2 Cs at 3.42 and 3.88 Å.", "Formation energy: −1.891 eV per atom, from bcc Cs (space group Im-3m), hcp Sc (space group P6_3/mmc, ferromagnetic in r²SCAN, unlike the real metal; the moments lower it by about 40 meV per atom), trigonal Se (space group P3_121) and O₂ molecules.", "Magnetism: no moments survive from a start with parallel spins.", "Band gap (r²SCAN): 4.76 eV, indirect, from a point near k = (0, 0.25, 0.27) to the zone-boundary point k = (0, 0.5, 0.5). The least direct gap is 4.79 eV, at a point near k = (0, 0.43, 0.38). Here k is in the reciprocal axes of the conventional cell."]}, "run_times": {"this_calculation": ["The learned potential PET-MAD, first guess at the structure, which DFT may not use (40 atoms): 14 s on 4 vCPUs (AMD EPYC).", "r²SCAN single point, 2 runs (40 atoms): 13 s (72 k-points) and 18 s (16 k-points, spin-polarised) on 16 vCPUs.", "r²SCAN relaxation (40 atoms, 16 k-points, 5 steps): 15 s on 16 vCPUs (AMD EPYC).", "r²SCAN single point with band energies, 5 runs (40 atoms, 16 k-points): from 8 s (bands at 5 k-points) to 37 s (bands at 35 k-points) on 16 vCPUs, summing to 99 s.", "Together these used 40 vCPU-minutes."]}}